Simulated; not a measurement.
{"subject": "Segregation of P in place of Sc to the coincidence interface of Al3Sc(111) with Ti(0001)", "series": ["Guests in place of Sc at the coincidence interface of Al3Sc(111) with Ti(0001), in which the guest changes", "P in place of Sc at the interfaces of Al3Sc (L12), in which the other material or the faces that meet changes"], "method": "Plane-wave PAW r²SCAN, at a cutoff of 360 eV, with no spin–orbit coupling, zero-point energy or entropy. The periodic cell has 120 sites and one guest for every 0.87 nm² of the interface, 10.0 Å from its images. Its size is fixed, and its second interface, whose atoms are held, is 14.2 Å away across the Al3Sc. The learned potential PET-MAD proposed forms at the interface from 20 starts. r²SCAN relaxed 2 of those forms, mostly the likeliest to be lowest. The perfect crystal, in a cell of 108 sites, was searched likewise. Throughout, the perfect crystal included, the guest replaces one Sc atom. It may prefer another sort of site, which isn't compared here. A guest beside a vacancy wasn't tried, and a large one may lie lower there. Nor was it tried on the sites of the Ti or inside that, where it may lie lower. Relaxations ran to 0.015 eV/Å, looser than the program's default, on 4 k-points with a Gaussian smearing of 0.25 eV. Each energy is a single point on 27 k-points, at a smearing of 0.15 eV, with a search for lower electronic states, extrapolated to no smearing. In those the program solves a few k-points and interpolates to the rest, which isn't its default, and the search's trials take a coarser mesh. The other cells' meshes are about as dense. The other methods are such single points on r²SCAN's lowest structures, scaled to their own volume of Al3Sc: PBEsol (330 eV, lengths × 0.9961) and RPBE (330 eV, lengths × 1.0128). Neighbours are an element's atoms up to 1.25 times as far as its nearest. A Bader charge is left out where the program warned that the basins are ill-defined. A segregation energy is a form's energy less that of the guest's lowest form in the perfect crystal, so a negative one means that the interface binds it. Whether the guest would dissolve or precipitate isn't tested.", "known_errors": "In our tests on 6 cases at interfaces, twice the area moved the lowest segregation energy by 0.04 eV on average (8% of the mean size, and at most 0.11 eV), and the change in the work of separation by 0.07 eV on average (8% of the mean size, and at most 0.18 eV). Harder searches on other potentials found a form over 0.05 eV lower, in the bulk or at the interface, in none of 20 random cases, and on the faces in 4 of 20. None of those tests had a compound wire or SiO2. ", "lab_check": "Too few measurements could be compared to pass or fail our segregation energies at interfaces. Against the only one, a loosely measured enthalpy at Al's interface with Al₂O₃, r²SCAN bound the guest too weakly, by 57% of the measured size.", "clean_interface": {"method": "r²SCAN", "surface_cells_of_wire_and_partner": [1, 4], "angle_between_their_shortest_lattice_vectors_deg": 0.0, "wire_strain_percent": 0, "partner_principal_strains_percent": [-1.6, -1.6], "wire_thickness_A": 14.2, "partner_thickness_A": 9.5, "wire_atoms_in_a_full_layer": 12, "wire_atoms_added_at_the_interface": 0, "wires_outer_layers": [{"atoms": 12, "spacing_from_the_partners_first_layer_A": 2.37}], "pairs_across_the_interface": {"Al-Ti": {"shortest_A": 2.79, "within_3.37_A": {"pairs_per_nm2": 31.1, "mean_A": 2.86}}, "Sc-Ti": {"shortest_A": 3.02, "within_3.96_A": {"pairs_per_nm2": 10.4, "mean_A": 3.02}}}, "work_of_separation_J_m2": 3.39, "work_of_parting_one_layer_within_the_wire_J_m2": 2.6, "found_by": "learned potentials' searches over translations and the number of the wire's formula units, with the lowest forms relaxed in r²SCAN. The orientation and termination were chosen, and the interface was kept sharp."}, "in_the_perfect_crystal": [{"form": "in place of Sc", "r²SCAN": {"site_without_the_guest": {"neighbours": "12 Al at a mean 2.89 Å", "Voronoi_volume_A3": 17.1}, "guest_off_that_site_A": 1.06, "guest_to_neighbours_A": {"Al": [2.38, 2.38, 2.38, 2.38], "Sc": [2.99]}, "guest_Voronoi_volume_A3": 16.3, "largest_move_of_the_host_A": 0.13, "guest_Bader_charge_e": -2.54}}], "at_the_interface": [{"form": "in place of Sc, 0.6 Å from the plane", "such_places_per_nm2": 3.46, "r²SCAN": {"site_without_the_guest": {"neighbours": "9 Al at a mean 2.87 Å and 3 Ti at a mean 3.02 Å", "Voronoi_volume_A3": 17.4}, "guest_off_that_site_A": 0.64, "guest_to_neighbours_A": {"Ti": [2.52, 2.52, 2.52], "Al": [2.85, 2.86, 2.86, 2.87, 2.88, 2.88, 3.25, 3.25, 3.26]}, "guest_Voronoi_volume_A3": 16.1, "largest_move_of_the_host_A": 0.12, "segregation_energy_eV": -2.11}}, {"form": "in place of Sc, 2.9 Å from the plane", "such_places_per_nm2": 3.46, "r²SCAN": {"site_without_the_guest": {"neighbours": "12 Al at a mean 2.91 Å", "Voronoi_volume_A3": 17.5}, "guest_off_that_site_A": 1.05, "guest_to_neighbours_A": {"Al": [2.41, 2.41, 2.44, 2.45, 3.01], "Sc": [2.93]}, "guest_Voronoi_volume_A3": 16.7, "largest_move_of_the_host_A": 0.14, "segregation_energy_eV": -0.19}}], "lowest_form": {"segregation_energy_eV": {"r²SCAN": -2.11, "PBEsol": -2.12, "RPBE": -1.88}, "agreement": "The methods agree on the sign. In r²SCAN, PBEsol and RPBE the interface binds the guest. They span 0.24 eV, or 11% of the largest."}, "cohesion": {"method": "The cell is parted between its two materials by 13 Å of vacuum, with a dipole correction, and relaxed. The change in the work of separation is the guest's energy on the faces less that in its lowest form at the interface (Rice and Wang's measure), so a positive one strengthens it and a negative one embrittles it. This is ideal brittle parting, with no plasticity, and it matters only as far as the guest gathers there. r²SCAN relaxed 5 forms on the faces, all but one from the potential. The two materials stay joined at the cell's second interface.", "lab_check": "This sort missed its lab check, of the sign of a guest's effect on adhesion. With the guest in the lowest form that counted on either face, r²SCAN (in some cases r²SCAN+rVV10) had the right sign in 12 of 13 cases where it lowers a measured adhesion, and in 6 of 11 where it raises one (3 of 11 before we found values on oxides' faces unsound, and stopped counting them). With the guest kept on the wire's face those were 9 of 13 and 9 of 11. Most of the measurements are loose, and a bare face can be far more reactive than a real one.", "doubts": ["Some of these results are doubtful; see the notes after them."], "with_the_guest_on_the_face_of_the_wire": {"form": "0.8 Å beyond the outermost plane of the face of Al3Sc, with one Sc site left empty 3.7 Å away", "r²SCAN": {"site_without_the_guest": {"neighbours": "9 Al at a mean 2.88 Å"}, "guest_off_that_site_A": 3.7, "guest_to_neighbours_A": {"Al": [2.33, 2.37, 2.37], "Sc": [3.17, 3.24, 3.25]}, "largest_move_of_the_host_A": 0.65, "change_in_work_function_eV": -0.07, "segregation_energy_eV": -2.19}, "change_in_work_of_separation_eV_per_guest": {"r²SCAN": -0.08, "PBEsol": 0.44, "RPBE": 0.12}, "at_this_coverage": {"r²SCAN": {"J_m2": -0.01, "percent_of_the_clean_work": -0.4}}, "agreement": "The methods disagree on the sign. In r²SCAN it lowers the work of this parting, which isn't the easiest. In PBEsol and RPBE it raises the work of this parting, which isn't the easiest. They span 0.52 eV, or 118% of the largest."}, "with_the_guest_on_the_face_of_the_other_material": {"form": "1.6 Å beyond the outermost plane of the face of Ti, with one Sc site left empty on the other face", "r²SCAN": {"site_without_the_guest": {"neighbours": "9 Al at a mean 2.88 Å"}, "guest_to_neighbours_A": {"Ti": [2.39, 2.39, 2.67, 2.67]}, "largest_move_of_the_host_A": 0.38, "change_in_work_function_eV": 0.36, "segregation_energy_eV": -2.45}, "change_in_work_of_separation_eV_per_guest": {"r²SCAN": -0.34, "PBEsol": -0.13, "RPBE": -0.23}, "at_this_coverage": {"r²SCAN": {"J_m2": -0.06, "percent_of_the_clean_work": -1.9}}, "agreement": "The methods agree on the sign. In r²SCAN, PBEsol and RPBE it lowers the work of separation of the interface. They span 0.21 eV, or 62% of the largest."}, "notes_on_the_results": {"doubts": ["In r²SCAN, PBEsol and RPBE, on the faces, the cell without the guest is magnetic, and the guest can change its moments.", "The clean Al3Sc parts more easily within itself, so this isn't where the joint would break, and its own atoms may also gain by staying on the other face."]}}, "structure": {"about": "The lowest form at the interface, relaxed in r²SCAN, in Å, from the guest outwards. The interface is normal to z.", "cell": [[8.669, 5.005, 0.0], [-8.669, 5.005, 0.0], [-2.89, 1.668, 23.633]], "atoms": "P 0.00 0.00 0.00; Ti -0.01 1.69 1.86; Ti 1.47 -0.87 1.85; Ti -1.48 -0.86 1.85; Al 1.39 2.42 -0.53; Al 2.81 -0.02 -0.53; Al -1.41 2.43 -0.53; Al -2.82 -0.02 -0.53; Al 1.40 -2.45 -0.53; Al -1.42 -2.45 -0.53; Al -0.01 1.60 -2.82; Al 1.39 -0.82 -2.82; Al -1.41 -0.82 -2.83; Ti 2.95 1.69 1.68; Ti -2.97 1.69 1.69; Ti -0.01 -3.44 1.69; Ti 1.47 0.84 4.05; Ti -1.49 0.84 4.05; Ti -0.01 -1.72 4.05; Sc 2.91 1.67 -2.95; Sc -2.93 1.67 -2.95; Sc -0.01 -3.39 -2.95; Ti 1.44 4.11 1.84; Ti -1.45 4.11 1.84; Ti 4.28 -0.82 1.84; Ti -4.30 -0.83 1.84; Ti -2.85 -3.32 1.84; Al -0.01 4.87 -0.52; Al 4.23 -2.46 -0.52; Al -4.24 -2.46 -0.52; Al 1.42 4.12 -2.91; Al 4.29 -0.85 -2.91; Al 2.86 -3.32 -2.91; Al -4.31 -0.85 -2.91; Al -2.88 -3.32 -2.91; Ti -0.01 3.32 4.19; Ti 2.88 -1.68 4.19; Ti -2.89 -1.68 4.19; Al 1.44 0.82 -5.29; Al -1.46 0.82 -5.29; Al -0.01 -1.69 -5.29; Sc 5.77 -0.01 -0.63; Sc -5.79 -0.02 -0.64; Ti 2.89 3.31 4.09; Ti 4.32 0.83 4.09; Ti -2.90 3.31 4.09; Ti -4.33 0.83 4.09; Sc -0.01 3.32 -5.29; Sc 2.88 -1.68 -5.29; Sc -2.90 -1.68 -5.29; Ti -5.83 1.68 1.84; Ti -0.01 1.68 6.56; Ti 1.46 -0.87 6.56; Ti -1.48 -0.87 6.55; Al 2.88 3.32 -5.31; Al 4.32 0.82 -5.31; Al -4.34 0.82 -5.31; Al 1.43 -4.18 -5.31; Ti 2.87 1.65 6.45; Ti -2.90 1.65 6.45; Ti -0.01 -3.35 6.45; Sc -0.01 -0.02 -7.67; Al 7.23 -0.88 -2.91; Ti 1.41 4.14 6.56; Ti -1.43 4.14 6.56; Ti 4.30 -0.87 6.56; Ti -4.32 -0.87 6.56; Ti -2.90 -3.32 6.56; Al 5.77 -1.69 -5.31; Al 1.44 2.48 -7.66; Al 2.88 -0.01 -7.66; Al -1.46 2.48 -7.66; Al 1.43 -2.52 -7.66; Al -2.90 -0.01 -7.66; Al -1.45 -2.52 -7.66; Ti 7.23 0.82 4.09; Ti -7.25 0.82 4.09; Ti -5.79 1.68 6.56; Ti 1.44 0.82 8.78; Ti -1.47 0.82 8.78; Ti -0.01 -1.70 8.78; Al 7.21 0.82 -5.31; Al 4.32 2.49 -7.67; Al 4.33 -2.52 -7.67; Ti -0.01 3.32 8.98; Ti 2.88 -1.68 8.98; Ti -2.90 -1.68 8.98; Sc 5.77 -0.02 -7.69; Sc -5.79 -0.02 -7.69; Ti 2.88 3.31 8.78; Ti 4.31 0.82 8.78; Ti -2.90 3.31 8.78; Ti -4.33 0.82 8.78; Al -0.01 1.63 -10.06; Al 1.42 -0.84 -10.06; Al -1.44 -0.84 -10.05; Sc 2.88 1.65 -10.03; Sc -2.90 1.65 -10.03; Sc -0.01 -3.35 -10.03; Al 1.45 4.16 -10.06; Al 4.34 -0.84 -10.06; Al 2.88 -3.37 -10.06; Al -4.36 -0.84 -10.06; Sc -0.01 -0.01 11.29; Ti 7.22 0.82 8.78; Ti -7.25 0.82 8.78; Al 1.48 2.46 11.17; Al 2.88 0.04 11.17; Al -1.50 2.46 11.17; Al 1.39 -2.54 11.17; Al -2.90 0.04 11.17; Al -1.41 -2.54 11.17; Al 8.66 -0.01 -7.67; Al 5.77 1.63 -10.06; Al 4.28 2.46 11.17; Al -4.30 2.46 11.17; Al 7.20 -0.84 -10.06; Sc 5.77 -0.02 11.29; Sc -5.79 -0.01 11.29; Al -8.68 0.04 11.17"}, "run_times": ["relaxations with the learned potential PET-MAD, which propose the guest's sites, 3 runs (108 to 120 atoms): 70 to 120 s each on 16 vCPUs (AMD EPYC, Intel Xeon).", "r²SCAN relaxation, 14 runs (108 to 120 atoms): 44 to 1,275 s each on 8 vCPUs (AMD EPYC, AMD EPYC 9755, Intel Xeon).", "r²SCAN single point, with a search for lower electronic states, in the DFT code, 5 runs (108 to 120 atoms): 205 to 2,071 s each on 8 vCPUs (AMD EPYC, Intel Xeon).", "PBEsol stresses of the perfect crystal, for its lattice, in the DFT code (4 atoms): 5 s on 16 vCPUs (AMD EPYC).", "PBEsol single point, with a search for lower electronic states, in the DFT code, 4 runs (108 to 120 atoms): 105 to 603 s each on 8 vCPUs (AMD EPYC, Intel Xeon).", "RPBE stresses of the perfect crystal, for its lattice, in the DFT code (4 atoms): 5 s on 16 vCPUs (AMD EPYC).", "RPBE single point, with a search for lower electronic states, in the DFT code, 4 runs (108 to 120 atoms): 98 to 430 s each on 8 vCPUs (AMD EPYC).", "r²SCAN single point, with a search for lower electronic states, in the DFT code (120 atoms): 1,505 s on 16 vCPUs (AMD EPYC).", "r²SCAN single point, with a search for lower electronic states, in the DFT code, 2 runs (120 atoms): 87 to 97 s each on one H100.", "PBEsol single point, with a search for lower electronic states, in the DFT code, 2 runs (120 atoms): 39 to 40 s each on one H100.", "PBEsol single point, with a search for lower electronic states, in the DFT code (120 atoms): 39 s on one H200.", "RPBE single point, with a search for lower electronic states, in the DFT code, 2 runs (120 atoms): 39 to 46 s each on one H100.", "RPBE single point, with a search for lower electronic states, in the DFT code (120 atoms): 40 s on one H200."]}